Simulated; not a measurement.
{"formula": "Ca2YTaN4", "space_group": "P2/m", "property": "band gap", "method": {"name": "HSE06, without phonons or spin–orbit coupling, but for the values that name the coupling", "program": "dft", "known_error": "In our tests on 27 semiconductors to which it gave under 1 eV, HSE06 missed the measured gap by 0.2 eV on average."}, "notes": ["The change that spin–orbit coupling makes to the gap is from HSE06 made self-consistent with it."], "values": {"band_gap_eV": 0.82, "gap_type": "direct", "valence_top_at": "Γ", "conduction_bottom_at": "Γ", "least_direct_gap_eV": 0.82, "band_gap_with_spin_orbit_eV": 0.82, "least_direct_gap_with_spin_orbit_eV": 0.82}, "structure": {"cell": {"a": 5.795, "b": 3.307, "c": 5.896, "beta": 108.96}, "sites": [["Ca", "1a", 0, 0, 0], ["Ca", "1e", 0.5, 0.5, 0], ["Y", "1f", 0, 0.5, 0.5], ["Ta", "1g", 0.5, 0, 0.5], ["N", "2m", 0.27, 0, 0.7143], ["N", "2n", 0.2816, 0.5, 0.2865]], "relaxed_in": "r²SCAN", "starting_structure": "a calculated one from the Alexandria database"}, "ground_state": {"method": "r²SCAN", "program": "dft", "energy_above_hull_meV_per_atom": 60, "band_gap_eV": 0.26, "band_gap_with_spin_orbit_eV": 0.26, "magnetic_order": "none"}, "notes_on_the_results": {"notes": ["The coupling changes the ground state's gap by at most a third, and on average narrows its direct gaps by under a third of the least one, so the bands are taken not to be inverted by it."]}, "run_times": {"this_property": ["HSE06 single point, 2 runs (8 atoms, 128 k-points): 10 to 13 s each on 16 vCPUs (AMD EPYC).", "HSE06 single point with band energies (8 atoms, 128 k-points, bands at 5 k-points): 16 s on 16 vCPUs (AMD EPYC).", "HSE06+SOC single point (8 atoms, 128 k-points): 64 s on 16 vCPUs (AMD EPYC).", "HSE06+SOC single point with band energies (8 atoms, 128 k-points, bands at 5 k-points): 96 s on 16 vCPUs (AMD EPYC).", "Together these used 53 vCPU-minutes."]}}